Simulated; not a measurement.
{"material": "amorphous Ge₀.₉Si₀.₁O₂ on 4H-SiC", "family": "amorphous insulators on GaN and silicon carbide", "design": {"channel": "4H-SiC", "host": "Ge", "guest": "Si", "share": 0.1, "nitrogen": 0}, "what": "one periodic stack of amorphous Ge₀.₉Si₀.₁O₂ and 4H-SiC(0001), with two interfaces", "formula": "C120Ge32H24O84Si124", "method": "Quenched from the melt with the learned potential PET-MAD, and partly relaxed in r²SCAN with the channel's inner planes held. The barriers use this stack's line-up, HSE06 edges for the channel, and dielectric-dependent PBE0 edges for the vibrating glass. The channel is two mirrored halves, whose backs are capped with hydrogen and face each other across a gap.", "check_against_measurements": {"summary": "Barriers for holes were compared with 18 photoemission values from three groups, mostly of simple oxides on GaN. A change of insulator within one group's values was 0.63 eV off, against 1.03 eV for predicting no change, but among the metal oxides alone it was hardly better than predicting no change. Barriers for electrons failed the same check (1.6 eV off, no better than no change), and oxynitrides, the interface's own dipole and the other properties are unchecked.", "properties": {"barrier for holes": {"bar": "missed, with an error in a change of 0.63 eV, where 0.5 was allowed and predicting no change gives 1.03", "least_change_taken_as_resolved": "0.65 eV"}}, "failed": {"barrier for electrons": "an error in a change of 1.63 eV, against a bar of 0.50 and 1.60 for predicting no change"}}, "known_limit": "Against 12 measured cases on GaN and SiC, ten of this method's conduction edges were within about 0.8 eV, as often high as low. MgO's was about 3 eV too low, and that of an oxide of Al and Ti 1.5 eV too high. So a change in the barrier for electrons between insulators was no better than predicting none.", "caveats": ["By our own rule, a cell is partly crystallised if its cations' strongest Bragg peak is over half a perfect crystal's. Glassy ones have 0.15 to 0.4 of it, and some lie between.", "The hybrid's gaps of these glasses can miss those of real films by about 2 eV either way. Silica's is 9.9 eV against a measured 8.9 (Afanas'ev and Stesmans, 2000), and MgO's barriers on GaN are 2.3 eV for holes and 0.1 for electrons, against a measured 1.2 and 2.8 (Supardan and colleagues, 2019)."], "quench_ps": 13.8, "partly_crystallised": false, "strongest_bragg_peak_of_the_cations": 0.293, "barriers_ev": {"electrons": 0.245, "holes": 3.88}, "r2scan_gap_at_one_k_point_ev": 2.574, "largest_force_left_ev_angstrom": 0.054, "structure_from_learned_potential": {"lattice_angstrom": [[9.228, 5.328, 0.0], [-9.228, 5.328, 0.0], [0.0, 0.0, 48.296]], "sites_fractional": [["Si", 0.0015, 0.5014, 0.5664], ["Si", 0.1673, 0.8369, 0.5669], ["Si", 0.0013, 0.0043, 0.5669], ["Si", 0.1641, 0.3361, 0.5667], ["Si", 0.3332, 0.6706, 0.5671], ["Si", 0.3338, 0.1711, 0.5693], ["Si", 0.4982, 0.5076, 0.5678], ["Si", 0.67, 0.8367, 0.5676], ["Si", 0.5007, 0.004, 0.5671], ["Si", 0.6695, 0.3442, 0.5684], ["Si", 0.8359, 0.6725, 0.5672], ["Si", 0.8354, 0.1716, 0.5666], ["C", 0.167, 0.67, 0.554], ["C", 0.334, 0.005, 0.5546], ["C", 0.1684, 0.1705, 0.555], ["C", 0.3312, 0.5033, 0.5544], ["C", 0.5026, 0.8366, 0.5546], ["C", 0.4995, 0.3385, 0.5557], ["C", 0.6677, 0.6696, 0.5543], ["C", 0.8339, 0.0036, 0.5541], ["C", 0.6671, 0.1728, 0.5556], ["C", 0.8363, 0.5061, 0.5545], ["C", 0.002, 0.8377, 0.5541], ["C", 0.9998, 0.3356, 0.5525], ["Si", 0.1666, 0.6671, 0.5152], ["Si", 0.3333, 0.0012, 0.5155], ["Si", 0.1671, 0.1671, 0.5156], ["Si", 0.3328, 0.5006, 0.5153], ["Si", 0.5006, 0.8337, 0.5154], ["Si", 0.4997, 0.334, 0.516], ["Si", 0.6667, 0.6669, 0.5154], ["Si", 0.8333, 0.0005, 0.5152], ["Si", 0.6666, 0.1679, 0.5158], ["Si", 0.8337, 0.5011, 0.5154], ["Si", 0.0004, 0.8339, 0.5152], ["Si", 0.0, 0.3336, 0.5146], ["C", 0.1667, 0.5, 0.5024], ["C", 0.3333, 0.8333, 0.5024], ["C", 0.1667, 1.0, 0.5024], ["C", 0.3333, 0.3333, 0.5024], ["C", 0.5, 0.6667, 0.5024], ["C", 0.5, 0.1667, 0.5024], ["C", 0.6667, 0.5, 0.5024], ["C", 0.8333, 0.8333, 0.5024], ["C", 0.6667, 1.0, 0.5024], ["C", 0.8333, 0.3333, 0.5024], ["C", 0.0, 0.6667, 0.5024], ["C", 0.0, 0.1667, 0.5024], ["Si", 0.1667, 0.5, 0.4632], ["Si", 0.3333, 0.8333, 0.4632], ["Si", 0.1667, 1.0, 0.4632], ["Si", 0.3333, 0.3333, 0.4632], ["Si", 0.5, 0.6667, 0.4632], ["Si", 0.5, 0.1667, 0.4632], ["Si", 0.6667, 0.5, 0.4632], ["Si", 0.8333, 0.8333, 0.4632], ["Si", 0.6667, 1.0, 0.4632], ["Si", 0.8333, 0.3333, 0.4632], ["Si", 0.0, 0.6667, 0.4632], ["Si", 0.0, 0.1667, 0.4632], ["C", 0.1667, 0.6667, 0.4501], ["C", 0.3333, 0.0, 0.4501], ["C", 0.1667, 0.1667, 0.4501], ["C", 0.3333, 0.5, 0.4501], ["C", 0.5, 0.8333, 0.4501], ["C", 0.5, 0.3333, 0.4501], ["C", 0.6667, 0.6667, 0.4501], ["C", 0.8333, 0.0, 0.4501], ["C", 0.6667, 0.1667, 0.4501], ["C", 0.8333, 0.5, 0.4501], ["C", 0.0, 0.8333, 0.4501], ["C", 0.0, 0.3333, 0.4501], ["Si", 0.1667, 0.6667, 0.411], ["Si", 0.3333, 0.0, 0.411], ["Si", 0.1667, 0.1667, 0.411], ["Si", 0.3333, 0.5, 0.411], ["Si", 0.5, 0.8333, 0.411], ["Si", 0.5, 0.3333, 0.411], ["Si", 0.6667, 0.6667, 0.411], ["Si", 0.8333, 0.0, 0.411], ["Si", 0.6667, 0.1667, 0.411], ["Si", 0.8333, 0.5, 0.411], ["Si", 0.0, 0.8333, 0.411], ["Si", 0.0, 0.3333, 0.411], ["C", 1.0, 0.5, 0.3981], ["C", 0.1667, 0.8333, 0.3981], ["C", 0.0, 0.0, 0.3981], ["C", 0.1667, 0.3333, 0.3981], ["C", 0.3333, 0.6667, 0.3981], ["C", 0.3333, 0.1667, 0.3981], ["C", 0.5, 0.5, 0.3981], ["C", 0.6667, 0.8333, 0.3981], ["C", 0.5, 1.0, 0.3981], ["C", 0.6667, 0.3333, 0.3981], ["C", 0.8333, 0.6667, 0.3981], ["C", 0.8333, 0.1667, 0.3981], ["Si", 1.0, 0.5, 0.3589], ["Si", 0.1667, 0.8333, 0.3589], ["Si", 0.0, 0.0, 0.3589], ["Si", 0.1667, 0.3333, 0.3589], ["Si", 0.3333, 0.6667, 0.3589], ["Si", 0.3333, 0.1667, 0.3589], ["Si", 0.5, 0.5, 0.3589], ["Si", 0.6667, 0.8333, 0.3589], ["Si", 0.5, 1.0, 0.3589], ["Si", 0.6667, 0.3333, 0.3589], ["Si", 0.8333, 0.6667, 0.3589], ["Si", 0.8333, 0.1667, 0.3589], ["C", 0.1667, 0.6667, 0.3458], ["C", 0.3333, 0.0, 0.3458], ["C", 0.1667, 0.1667, 0.3458], ["C", 0.3333, 0.5, 0.3458], ["C", 0.5, 0.8333, 0.3458], ["C", 0.5, 0.3333, 0.3458], ["C", 0.6667, 0.6667, 0.3458], ["C", 0.8333, 0.0, 0.3458], ["C", 0.6667, 0.1667, 0.3458], ["C", 0.8333, 0.5, 0.3458], ["C", 0.0, 0.8333, 0.3458], ["C", 0.0, 0.3333, 0.3458], ["H", 0.1667, 0.6667, 0.3237], ["H", 0.3333, 0.0, 0.3237], ["H", 0.1667, 0.1667, 0.3237], ["H", 0.3333, 0.5, 0.3237], ["H", 0.5, 0.8333, 0.3237], ["H", 0.5, 0.3333, 0.3237], ["H", 0.6667, 0.6667, 0.3237], ["H", 0.8333, 0.0, 0.3237], ["H", 0.6667, 0.1667, 0.3237], ["H", 0.8333, 0.5, 0.3237], ["H", 0.0, 0.8333, 0.3237], ["H", 0.0, 0.3333, 0.3237], ["Si", 0.998, 0.5009, 0.0], ["Si", 0.1673, 0.8353, 0.9993], ["Si", 0.0027, 0.0058, 0.9984], ["Si", 0.1656, 0.336, 0.0011], ["Si", 0.3333, 0.6698, 0.9991], ["Si", 0.3314, 0.1683, 0.0], ["Si", 0.4983, 0.5003, 0.0013], ["Si", 0.666, 0.8292, 0.9989], ["Si", 0.5001, 0.0013, 0.0], ["Si", 0.6645, 0.3344, 0.0013], ["Si", 0.8313, 0.6659, 0.0002], ["Si", 0.8323, 0.1701, 0.9994], ["C", 0.1657, 0.6676, 0.0124], ["C", 0.333, 0.0017, 0.0128], ["C", 0.166, 0.1686, 0.0137], ["C", 0.3323, 0.5034, 0.0129], ["C", 0.5013, 0.834, 0.0125], ["C", 0.4977, 0.333, 0.0133], ["C", 0.6664, 0.6665, 0.014], ["C", 0.8326, 0.0009, 0.011], ["C", 0.6655, 0.1669, 0.0132], ["C", 0.8329, 0.5013, 0.0137], ["C", 0.0001, 0.836, 0.0114], ["C", 0.9986, 0.3349, 0.0133], ["Si", 0.1665, 0.6667, 0.0518], ["Si", 0.3332, 0.0003, 0.0519], ["Si", 0.1663, 0.1666, 0.0523], ["Si", 0.3331, 0.5011, 0.0521], ["Si", 0.5004, 0.8333, 0.0517], ["Si", 0.4995, 0.333, 0.0523], ["Si", 0.6667, 0.6668, 0.0524], ["Si", 0.8332, 0.0002, 0.0513], ["Si", 0.6664, 0.1663, 0.0522], ["Si", 0.8334, 0.5004, 0.0523], ["Si", 0.0003, 0.8341, 0.0515], ["Si", 0.9996, 0.3335, 0.0522], ["C", 0.1667, 0.5, 0.0651], ["C", 0.3333, 0.8333, 0.0651], ["C", 0.1667, 1.0, 0.0651], ["C", 0.3333, 0.3333, 0.0651], ["C", 0.5, 0.6667, 0.0651], ["C", 0.5, 0.1667, 0.0651], ["C", 0.6667, 0.5, 0.0651], ["C", 0.8333, 0.8333, 0.0651], ["C", 0.6667, 1.0, 0.0651], ["C", 0.8333, 0.3333, 0.0651], ["C", 0.0, 0.6667, 0.0651], ["C", 0.0, 0.1667, 0.0651], ["Si", 0.1667, 0.5, 0.1043], ["Si", 0.3333, 0.8333, 0.1043], ["Si", 0.1667, 1.0, 0.1043], ["Si", 0.3333, 0.3333, 0.1043], ["Si", 0.5, 0.6667, 0.1043], ["Si", 0.5, 0.1667, 0.1043], ["Si", 0.6667, 0.5, 0.1043], ["Si", 0.8333, 0.8333, 0.1043], ["Si", 0.6667, 1.0, 0.1043], ["Si", 0.8333, 0.3333, 0.1043], ["Si", 0.0, 0.6667, 0.1043], ["Si", 0.0, 0.1667, 0.1043], ["C", 0.1667, 0.6667, 0.1173], ["C", 0.3333, 0.0, 0.1173], ["C", 0.1667, 0.1667, 0.1173], ["C", 0.3333, 0.5, 0.1173], ["C", 0.5, 0.8333, 0.1173], ["C", 0.5, 0.3333, 0.1173], ["C", 0.6667, 0.6667, 0.1173], ["C", 0.8333, 0.0, 0.1173], ["C", 0.6667, 0.1667, 0.1173], ["C", 0.8333, 0.5, 0.1173], ["C", 0.0, 0.8333, 0.1173], ["C", 0.0, 0.3333, 0.1173], ["Si", 0.1667, 0.6667, 0.1564], ["Si", 0.3333, 0.0, 0.1564], ["Si", 0.1667, 0.1667, 0.1564], ["Si", 0.3333, 0.5, 0.1564], ["Si", 0.5, 0.8333, 0.1564], ["Si", 0.5, 0.3333, 0.1564], ["Si", 0.6667, 0.6667, 0.1564], ["Si", 0.8333, 0.0, 0.1564], ["Si", 0.6667, 0.1667, 0.1564], ["Si", 0.8333, 0.5, 0.1564], ["Si", 0.0, 0.8333, 0.1564], ["Si", 0.0, 0.3333, 0.1564], ["C", 1.0, 0.5, 0.1693], ["C", 0.1667, 0.8333, 0.1693], ["C", 0.0, 0.0, 0.1693], ["C", 0.1667, 0.3333, 0.1693], ["C", 0.3333, 0.6667, 0.1693], ["C", 0.3333, 0.1667, 0.1693], ["C", 0.5, 0.5, 0.1693], ["C", 0.6667, 0.8333, 0.1693], ["C", 0.5, 1.0, 0.1693], ["C", 0.6667, 0.3333, 0.1693], ["C", 0.8333, 0.6667, 0.1693], ["C", 0.8333, 0.1667, 0.1693], ["Si", 1.0, 0.5, 0.2085], ["Si", 0.1667, 0.8333, 0.2085], ["Si", 0.0, 0.0, 0.2085], ["Si", 0.1667, 0.3333, 0.2085], ["Si", 0.3333, 0.6667, 0.2085], ["Si", 0.3333, 0.1667, 0.2085], ["Si", 0.5, 0.5, 0.2085], ["Si", 0.6667, 0.8333, 0.2085], ["Si", 0.5, 1.0, 0.2085], ["Si", 0.6667, 0.3333, 0.2085], ["Si", 0.8333, 0.6667, 0.2085], ["Si", 0.8333, 0.1667, 0.2085], ["C", 0.1667, 0.6667, 0.2216], ["C", 0.3333, 0.0, 0.2216], ["C", 0.1667, 0.1667, 0.2216], ["C", 0.3333, 0.5, 0.2216], ["C", 0.5, 0.8333, 0.2216], ["C", 0.5, 0.3333, 0.2216], ["C", 0.6667, 0.6667, 0.2216], ["C", 0.8333, 0.0, 0.2216], ["C", 0.6667, 0.1667, 0.2216], ["C", 0.8333, 0.5, 0.2216], ["C", 0.0, 0.8333, 0.2216], ["C", 0.0, 0.3333, 0.2216], ["H", 0.1667, 0.6667, 0.2437], ["H", 0.3333, 0.0, 0.2437], ["H", 0.1667, 0.1667, 0.2437], ["H", 0.3333, 0.5, 0.2437], ["H", 0.5, 0.8333, 0.2437], ["H", 0.5, 0.3333, 0.2437], ["H", 0.6667, 0.6667, 0.2437], ["H", 0.8333, 0.0, 0.2437], ["H", 0.6667, 0.1667, 0.2437], ["H", 0.8333, 0.5, 0.2437], ["H", 0.0, 0.8333, 0.2437], ["H", 0.0, 0.3333, 0.2437], ["Ge", 0.8133, 0.3372, 0.7265], ["Ge", 0.2536, 0.9103, 0.836], ["O", 0.7526, 0.2283, 0.8643], ["O", 0.8552, 0.4973, 0.6488], ["O", 0.486, 0.5239, 0.6008], ["O", 0.022, 0.0299, 0.9644], ["O", 0.5027, 0.5049, 0.9677], ["O", 0.9093, 0.0958, 0.6883], ["O", 0.1673, 0.3332, 0.9672], ["O", 0.5865, 0.6143, 0.8601], ["O", 0.6706, 0.3354, 0.9676], ["Ge", 0.3369, 0.8414, 0.9509], ["O", 0.9923, 0.3296, 0.6457], ["Ge", 0.2149, 0.359, 0.8925], ["O", 0.3357, 0.3731, 0.6457], ["O", 0.6661, 0.8052, 0.9649], ["Ge", 0.1237, 0.5803, 0.8251], ["O", 0.856, 0.1914, 0.6002], ["O", 0.4325, 0.2647, 0.6996], ["O", 0.7425, 0.0784, 0.9106], ["O", 0.2032, 0.232, 0.9169], ["O", 0.3425, 0.8563, 0.9153], ["Ge", 0.7334, 0.7716, 0.8455], ["O", 0.5325, 0.2638, 0.6469], ["O", 0.9491, 0.4504, 0.8351], ["Ge", 0.5443, 0.6199, 0.895], ["O", 0.2371, 0.5159, 0.8373], ["Ge", 0.6588, 0.644, 0.9517], ["O", 0.1424, 0.9653, 0.7694], ["O", 0.6277, 0.7995, 0.9069], ["O", 0.9708, 0.0412, 0.7447], ["Si", 0.0523, 0.9474, 0.7412], ["Ge", 0.1095, 0.586, 0.7211], ["O", 0.0035, 0.4796, 0.6], ["O", 0.4234, 0.8096, 0.7577], ["Ge", 0.3048, 0.6359, 0.77], ["O", 0.6477, 0.2939, 0.7409], ["O", 0.3837, 0.9572, 0.862], ["Ge", 0.3245, 0.0259, 0.7769], ["O", 0.8926, 0.783, 0.8593], ["O", 0.1777, 0.8353, 0.6011], ["O", 0.3206, 0.1738, 0.9659], ["O", 0.0915, 0.532, 0.6863], ["O", 0.2653, 0.3002, 0.8624], ["O", 0.3326, 0.6849, 0.6011], ["O", 0.4063, 0.0403, 0.7444], ["Ge", 0.2444, 0.1681, 0.6957], ["O", 0.4253, 0.1883, 0.7946], ["O", 0.1543, 0.6077, 0.7895], ["O", 0.6822, 0.372, 0.6014], ["O", 0.9352, 0.5188, 0.7342], ["Si", 0.5948, 0.6494, 0.7884], ["O", 0.1428, 0.3347, 0.6004], ["Ge", 0.194, 0.3338, 0.8323], ["O", 0.1821, 0.8378, 0.9653], ["Si", 0.9993, 0.3342, 0.6128], ["Si", 0.3503, 0.9797, 0.8939], ["O", 0.6458, 0.5675, 0.645], ["O", 0.7291, 0.9277, 0.8561], ["O", 0.8734, 0.8677, 0.6515], ["Ge", 0.3327, 0.8397, 0.6149], ["O", 0.9574, 0.0125, 0.8927], ["O", 0.6524, 0.7062, 0.7576], ["O", 0.324, 0.9133, 0.8033], ["Ge", 0.8235, 0.341, 0.9522], ["O", 0.1564, 0.0065, 0.7142], ["O", 0.4877, 0.9915, 0.6009], ["O", 0.2261, 0.1016, 0.6613], ["O", 0.8427, 0.6902, 0.6013], ["O", 0.7933, 0.3512, 0.9173], ["O", 0.1946, 0.7742, 0.7213], ["O", 0.9932, 0.9949, 0.6007], ["O", 0.9817, 0.4902, 0.9659], ["O", 0.6582, 0.9428, 0.6568], ["O", 0.8312, 0.1896, 0.9656], ["O", 0.327, 0.1685, 0.6031], ["Ge", 0.3556, 0.2227, 0.6381], ["O", 0.7074, 0.7681, 0.81], ["Ge", 0.7439, 0.708, 0.7279], ["O", 0.0034, 0.2232, 0.8353], ["O", 0.1683, 0.2718, 0.7082], ["Ge", 0.7688, 0.9564, 0.8917], ["Ge", 0.9377, 0.3134, 0.8568], ["O", 0.0512, 0.3607, 0.887], ["Ge", 0.9882, 0.169, 0.7204], ["O", 0.4901, 0.992, 0.9659], ["Ge", 0.4792, 0.8319, 0.667], ["Ge", 0.9325, 0.4162, 0.6683], ["Ge", 0.4178, 0.3431, 0.7872], ["Ge", 0.0476, 0.943, 0.8723], ["O", 0.9268, 0.7808, 0.7355], ["O", 0.6876, 0.8374, 0.6016], ["O", 0.1538, 0.001, 0.8412], ["Ge", 0.7902, 0.9264, 0.6755], ["O", 0.8168, 0.6579, 0.9663], ["O", 0.639, 0.5706, 0.9185], ["O", 0.7926, 0.3027, 0.6907], ["O", 0.3582, 0.5316, 0.9013], ["O", 0.1875, 0.9624, 0.8954], ["O", 0.2203, 0.5354, 0.7396], ["Ge", 0.6833, 0.1941, 0.8981], ["Ge", 0.4746, 0.5443, 0.6369], ["O", 0.7104, 0.8036, 0.7025], ["O", 0.4829, 0.8885, 0.701], ["Ge", 0.3785, 0.8795, 0.7293], ["O", 0.4352, 0.656, 0.6567], ["O", 0.4116, 0.3568, 0.7511], ["Ge", 0.1761, 0.189, 0.9514], ["O", 0.3341, 0.6862, 0.9649], ["O", 0.902, 0.2465, 0.7383], ["O", 0.2504, 0.3088, 0.8003], ["O", 0.4248, 0.6079, 0.7897], ["O", 0.3472, 0.857, 0.6503], ["Ge", 0.8449, 0.8439, 0.6163], ["O", 0.1355, 0.7276, 0.8425], ["Ge", 0.5392, 0.3621, 0.7275], ["O", 0.4978, 0.1336, 0.9021], ["O", 0.5807, 0.4944, 0.7972], ["O", 0.6651, 0.533, 0.7146], ["Ge", 0.6814, 0.4276, 0.6357]]}, "structure_after_r2scan": {"lattice_angstrom": [[9.228, 5.328, 0.0], [-9.228, 5.328, 0.0], [0.0, 0.0, 48.296]], "sites_fractional": [["Si", 0.0013, 0.4983, 0.5667], ["Si", 0.167, 0.8338, 0.567], ["Si", 0.0009, 0.0013, 0.567], ["Si", 0.1646, 0.3335, 0.5665], ["Si", 0.3334, 0.6677, 0.5669], ["Si", 0.3333, 0.1665, 0.5687], ["Si", 0.4974, 0.5031, 0.5677], ["Si", 0.6695, 0.8336, 0.5675], ["Si", 0.5005, 0.0011, 0.5671], ["Si", 0.6693, 0.34, 0.5685], ["Si", 0.8349, 0.6679, 0.5669], ["Si", 0.8349, 0.1683, 0.5665], ["C", 0.1664, 0.6669, 0.5542], ["C", 0.3338, 0.0016, 0.5544], ["C", 0.1681, 0.1677, 0.5551], ["C", 0.3316, 0.5007, 0.5544], ["C", 0.5026, 0.8343, 0.5546], ["C", 0.4996, 0.3352, 0.5558], ["C", 0.6665, 0.6661, 0.5543], ["C", 0.8337, 0.001, 0.5542], ["C", 0.6668, 0.1698, 0.5556], ["C", 0.8359, 0.5023, 0.5547], ["C", 0.0016, 0.8348, 0.5542], ["C", 0.9999, 0.3333, 0.5527], ["Si", 0.1663, 0.6664, 0.5152], ["Si", 0.3332, 0.0004, 0.5154], ["Si", 0.1669, 0.1666, 0.5155], ["Si", 0.3328, 0.5002, 0.5153], ["Si", 0.5008, 0.8334, 0.5154], ["Si", 0.4998, 0.3335, 0.516], ["Si", 0.6664, 0.6663, 0.5154], ["Si", 0.8333, 0.0001, 0.5152], ["Si", 0.6664, 0.1673, 0.5157], ["Si", 0.8338, 0.5004, 0.5154], ["Si", 0.0005, 0.8335, 0.5152], ["Si", 0.0, 0.3333, 0.5146], ["C", 0.1667, 0.5, 0.5024], ["C", 0.3333, 0.8333, 0.5024], ["C", 0.1667, 1.0, 0.5024], ["C", 0.3333, 0.3333, 0.5024], ["C", 0.5, 0.6667, 0.5024], ["C", 0.5, 0.1667, 0.5024], ["C", 0.6667, 0.5, 0.5024], ["C", 0.8333, 0.8333, 0.5024], ["C", 0.6667, 1.0, 0.5024], ["C", 0.8333, 0.3333, 0.5024], ["C", 0.0, 0.6667, 0.5024], ["C", 0.0, 0.1667, 0.5024], ["Si", 0.1667, 0.5, 0.4632], ["Si", 0.3333, 0.8333, 0.4632], ["Si", 0.1667, 1.0, 0.4632], ["Si", 0.3333, 0.3333, 0.4632], ["Si", 0.5, 0.6667, 0.4632], ["Si", 0.5, 0.1667, 0.4632], ["Si", 0.6667, 0.5, 0.4632], ["Si", 0.8333, 0.8333, 0.4632], ["Si", 0.6667, 1.0, 0.4632], ["Si", 0.8333, 0.3333, 0.4632], ["Si", 0.0, 0.6667, 0.4632], ["Si", 0.0, 0.1667, 0.4632], ["C", 0.1667, 0.6667, 0.4501], ["C", 0.3333, 0.0, 0.4501], ["C", 0.1667, 0.1667, 0.4501], ["C", 0.3333, 0.5, 0.4501], ["C", 0.5, 0.8333, 0.4501], ["C", 0.5, 0.3333, 0.4501], ["C", 0.6667, 0.6667, 0.4501], ["C", 0.8333, 0.0, 0.4501], ["C", 0.6667, 0.1667, 0.4501], ["C", 0.8333, 0.5, 0.4501], ["C", 0.0, 0.8333, 0.4501], ["C", 0.0, 0.3333, 0.4501], ["Si", 0.1667, 0.6667, 0.411], ["Si", 0.3333, 0.0, 0.411], ["Si", 0.1667, 0.1667, 0.411], ["Si", 0.3333, 0.5, 0.411], ["Si", 0.5, 0.8333, 0.411], ["Si", 0.5, 0.3333, 0.411], ["Si", 0.6667, 0.6667, 0.411], ["Si", 0.8333, 0.0, 0.411], ["Si", 0.6667, 0.1667, 0.411], ["Si", 0.8333, 0.5, 0.411], ["Si", 0.0, 0.8333, 0.411], ["Si", 0.0, 0.3333, 0.411], ["C", 1.0, 0.5, 0.3981], ["C", 0.1667, 0.8333, 0.3981], ["C", 0.0, 0.0, 0.3981], ["C", 0.1667, 0.3333, 0.3981], ["C", 0.3333, 0.6667, 0.3981], ["C", 0.3333, 0.1667, 0.3981], ["C", 0.5, 0.5, 0.3981], ["C", 0.6667, 0.8333, 0.3981], ["C", 0.5, 1.0, 0.3981], ["C", 0.6667, 0.3333, 0.3981], ["C", 0.8333, 0.6667, 0.3981], ["C", 0.8333, 0.1667, 0.3981], ["Si", 1.0, 0.5, 0.3589], ["Si", 0.1667, 0.8333, 0.3589], ["Si", 0.0, 0.0, 0.3589], ["Si", 0.1667, 0.3333, 0.3589], ["Si", 0.3333, 0.6667, 0.3589], ["Si", 0.3333, 0.1667, 0.3589], ["Si", 0.5, 0.5, 0.3589], ["Si", 0.6667, 0.8333, 0.3589], ["Si", 0.5, 1.0, 0.3589], ["Si", 0.6667, 0.3333, 0.3589], ["Si", 0.8333, 0.6667, 0.3589], ["Si", 0.8333, 0.1667, 0.3589], ["C", 0.1667, 0.6667, 0.3458], ["C", 0.3333, 0.0, 0.3458], ["C", 0.1667, 0.1667, 0.3458], ["C", 0.3333, 0.5, 0.3458], ["C", 0.5, 0.8333, 0.3458], ["C", 0.5, 0.3333, 0.3458], ["C", 0.6667, 0.6667, 0.3458], ["C", 0.8333, 0.0, 0.3458], ["C", 0.6667, 0.1667, 0.3458], ["C", 0.8333, 0.5, 0.3458], ["C", 0.0, 0.8333, 0.3458], ["C", 0.0, 0.3333, 0.3458], ["H", 0.1667, 0.6667, 0.3237], ["H", 0.3333, 0.0, 0.3237], ["H", 0.1667, 0.1667, 0.3237], ["H", 0.3333, 0.5, 0.3237], ["H", 0.5, 0.8333, 0.3237], ["H", 0.5, 0.3333, 0.3237], ["H", 0.6667, 0.6667, 0.3237], ["H", 0.8333, 0.0, 0.3237], ["H", 0.6667, 0.1667, 0.3237], ["H", 0.8333, 0.5, 0.3237], ["H", 0.0, 0.8333, 0.3237], ["H", 0.0, 0.3333, 0.3237], ["Si", 0.9974, 0.498, 1.0], ["Si", 0.1677, 0.8327, 0.9994], ["Si", 0.0017, 0.0019, 0.999], ["Si", 0.1651, 0.3328, 0.0009], ["Si", 0.3328, 0.6659, 0.9999], ["Si", 0.3316, 0.1656, 0.0004], ["Si", 0.4978, 0.4977, 0.0014], ["Si", 0.6655, 0.8272, 0.9989], ["Si", 0.4999, 0.9988, 0.0002], ["Si", 0.6645, 0.3325, 0.0011], ["Si", 0.8319, 0.6639, 0.0006], ["Si", 0.8318, 0.1669, 0.9997], ["C", 0.1649, 0.6648, 0.0126], ["C", 0.3331, 0.9995, 0.013], ["C", 0.1657, 0.1661, 0.0137], ["C", 0.3317, 0.4999, 0.013], ["C", 0.5012, 0.8319, 0.0126], ["C", 0.498, 0.3311, 0.0133], ["C", 0.6661, 0.6646, 0.014], ["C", 0.8319, 0.9983, 0.0112], ["C", 0.6651, 0.165, 0.0132], ["C", 0.8328, 0.4991, 0.0136], ["C", 0.0004, 0.8334, 0.0116], ["C", 0.9988, 0.3325, 0.0132], ["Si", 0.166, 0.666, 0.0519], ["Si", 0.3332, 0.9999, 0.052], ["Si", 0.1662, 0.1663, 0.0523], ["Si", 0.3329, 0.5003, 0.0522], ["Si", 0.5006, 0.833, 0.0518], ["Si", 0.4996, 0.3327, 0.0523], ["Si", 0.6665, 0.6664, 0.0524], ["Si", 0.8329, 0.9997, 0.0514], ["Si", 0.6662, 0.166, 0.0521], ["Si", 0.8333, 0.4999, 0.0523], ["Si", 0.0004, 0.8336, 0.0516], ["Si", 0.9997, 0.3332, 0.0521], ["C", 0.1667, 0.5, 0.0651], ["C", 0.3333, 0.8333, 0.0651], ["C", 0.1667, 1.0, 0.0651], ["C", 0.3333, 0.3333, 0.0651], ["C", 0.5, 0.6667, 0.0651], ["C", 0.5, 0.1667, 0.0651], ["C", 0.6667, 0.5, 0.0651], ["C", 0.8333, 0.8333, 0.0651], ["C", 0.6667, 1.0, 0.0651], ["C", 0.8333, 0.3333, 0.0651], ["C", 0.0, 0.6667, 0.0651], ["C", 0.0, 0.1667, 0.0651], ["Si", 0.1667, 0.5, 0.1043], ["Si", 0.3333, 0.8333, 0.1043], ["Si", 0.1667, 1.0, 0.1043], ["Si", 0.3333, 0.3333, 0.1043], ["Si", 0.5, 0.6667, 0.1043], ["Si", 0.5, 0.1667, 0.1043], ["Si", 0.6667, 0.5, 0.1043], ["Si", 0.8333, 0.8333, 0.1043], ["Si", 0.6667, 1.0, 0.1043], ["Si", 0.8333, 0.3333, 0.1043], ["Si", 0.0, 0.6667, 0.1043], ["Si", 0.0, 0.1667, 0.1043], ["C", 0.1667, 0.6667, 0.1173], ["C", 0.3333, 0.0, 0.1173], ["C", 0.1667, 0.1667, 0.1173], ["C", 0.3333, 0.5, 0.1173], ["C", 0.5, 0.8333, 0.1173], ["C", 0.5, 0.3333, 0.1173], ["C", 0.6667, 0.6667, 0.1173], ["C", 0.8333, 0.0, 0.1173], ["C", 0.6667, 0.1667, 0.1173], ["C", 0.8333, 0.5, 0.1173], ["C", 0.0, 0.8333, 0.1173], ["C", 0.0, 0.3333, 0.1173], ["Si", 0.1667, 0.6667, 0.1564], ["Si", 0.3333, 0.0, 0.1564], ["Si", 0.1667, 0.1667, 0.1564], ["Si", 0.3333, 0.5, 0.1564], ["Si", 0.5, 0.8333, 0.1564], ["Si", 0.5, 0.3333, 0.1564], ["Si", 0.6667, 0.6667, 0.1564], ["Si", 0.8333, 0.0, 0.1564], ["Si", 0.6667, 0.1667, 0.1564], ["Si", 0.8333, 0.5, 0.1564], ["Si", 0.0, 0.8333, 0.1564], ["Si", 0.0, 0.3333, 0.1564], ["C", 1.0, 0.5, 0.1693], ["C", 0.1667, 0.8333, 0.1693], ["C", 0.0, 0.0, 0.1693], ["C", 0.1667, 0.3333, 0.1693], ["C", 0.3333, 0.6667, 0.1693], ["C", 0.3333, 0.1667, 0.1693], ["C", 0.5, 0.5, 0.1693], ["C", 0.6667, 0.8333, 0.1693], ["C", 0.5, 1.0, 0.1693], ["C", 0.6667, 0.3333, 0.1693], ["C", 0.8333, 0.6667, 0.1693], ["C", 0.8333, 0.1667, 0.1693], ["Si", 1.0, 0.5, 0.2085], ["Si", 0.1667, 0.8333, 0.2085], ["Si", 0.0, 0.0, 0.2085], ["Si", 0.1667, 0.3333, 0.2085], ["Si", 0.3333, 0.6667, 0.2085], ["Si", 0.3333, 0.1667, 0.2085], ["Si", 0.5, 0.5, 0.2085], ["Si", 0.6667, 0.8333, 0.2085], ["Si", 0.5, 1.0, 0.2085], ["Si", 0.6667, 0.3333, 0.2085], ["Si", 0.8333, 0.6667, 0.2085], ["Si", 0.8333, 0.1667, 0.2085], ["C", 0.1667, 0.6667, 0.2216], ["C", 0.3333, 0.0, 0.2216], ["C", 0.1667, 0.1667, 0.2216], ["C", 0.3333, 0.5, 0.2216], ["C", 0.5, 0.8333, 0.2216], ["C", 0.5, 0.3333, 0.2216], ["C", 0.6667, 0.6667, 0.2216], ["C", 0.8333, 0.0, 0.2216], ["C", 0.6667, 0.1667, 0.2216], ["C", 0.8333, 0.5, 0.2216], ["C", 0.0, 0.8333, 0.2216], ["C", 0.0, 0.3333, 0.2216], ["H", 0.1667, 0.6667, 0.2437], ["H", 0.3333, 0.0, 0.2437], ["H", 0.1667, 0.1667, 0.2437], ["H", 0.3333, 0.5, 0.2437], ["H", 0.5, 0.8333, 0.2437], ["H", 0.5, 0.3333, 0.2437], ["H", 0.6667, 0.6667, 0.2437], ["H", 0.8333, 0.0, 0.2437], ["H", 0.6667, 0.1667, 0.2437], ["H", 0.8333, 0.5, 0.2437], ["H", 0.0, 0.8333, 0.2437], ["H", 0.0, 0.3333, 0.2437], ["Ge", 0.8158, 0.2879, 0.7284], ["Ge", 0.2603, 0.8702, 0.8367], ["O", 0.7551, 0.205, 0.8634], ["O", 0.8443, 0.4702, 0.6524], ["O", 0.4824, 0.5115, 0.601], ["O", 0.0198, 0.0218, 0.9649], ["O", 0.5031, 0.5023, 0.9677], ["O", 0.9009, 0.0498, 0.6893], ["O", 0.1665, 0.3261, 0.9669], ["O", 0.5946, 0.5823, 0.8608], ["O", 0.6713, 0.333, 0.9672], ["Ge", 0.3381, 0.8327, 0.9518], ["O", 0.9938, 0.317, 0.6456], ["Ge", 0.214, 0.3294, 0.8916], ["O", 0.3302, 0.3451, 0.6463], ["O", 0.6657, 0.8024, 0.9648], ["Ge", 0.1342, 0.5435, 0.8243], ["O", 0.8557, 0.1868, 0.6002], ["O", 0.4308, 0.2072, 0.7006], ["O", 0.7637, 0.062, 0.9081], ["O", 0.1939, 0.2059, 0.9171], ["O", 0.3481, 0.8361, 0.9162], ["Ge", 0.7438, 0.7336, 0.8453], ["O", 0.5293, 0.2394, 0.6467], ["O", 0.9555, 0.4152, 0.832], ["Ge", 0.5448, 0.5992, 0.8945], ["O", 0.2426, 0.4734, 0.8364], ["Ge", 0.6605, 0.6414, 0.9525], ["O", 0.1396, 0.9103, 0.7686], ["O", 0.6143, 0.7822, 0.9032], ["O", 0.968, 0.9828, 0.744], ["Si", 0.0519, 0.8915, 0.7399], ["Ge", 0.1099, 0.5401, 0.724], ["O", 0.0031, 0.4748, 0.6005], ["O", 0.4401, 0.7656, 0.7572], ["Ge", 0.3183, 0.5933, 0.7697], ["O", 0.6491, 0.2447, 0.7424], ["O", 0.3933, 0.927, 0.8623], ["Ge", 0.3209, 0.9766, 0.7775], ["O", 0.9019, 0.7444, 0.8593], ["O", 0.1781, 0.8312, 0.6014], ["O", 0.3207, 0.1692, 0.9664], ["O", 0.0871, 0.5027, 0.6885], ["O", 0.2606, 0.2575, 0.8627], ["O", 0.3341, 0.6804, 0.6011], ["O", 0.4099, 0.9952, 0.746], ["Ge", 0.2436, 0.1185, 0.6955], ["O", 0.4193, 0.1377, 0.7957], ["O", 0.1696, 0.573, 0.7888], ["O", 0.6833, 0.3629, 0.6017], ["O", 0.9382, 0.4652, 0.7387], ["Si", 0.6038, 0.5996, 0.7886], ["O", 0.1441, 0.3312, 0.6004], ["Ge", 0.1922, 0.2892, 0.832], ["O", 0.1842, 0.8331, 0.9654], ["Si", 0.9997, 0.3285, 0.6125], ["Si", 0.3596, 0.9557, 0.8938], ["O", 0.6369, 0.5423, 0.646], ["O", 0.7429, 0.8945, 0.8536], ["O", 0.8701, 0.8387, 0.6507], ["Ge", 0.3331, 0.8342, 0.6144], ["O", 0.9583, 0.973, 0.8922], ["O", 0.6588, 0.651, 0.7576], ["O", 0.3254, 0.8667, 0.8038], ["Ge", 0.8228, 0.3345, 0.9524], ["O", 0.157, 0.9533, 0.713], ["O", 0.4873, 0.9877, 0.6011], ["O", 0.2267, 0.0683, 0.6604], ["O", 0.8401, 0.6808, 0.601], ["O", 0.7953, 0.3299, 0.917], ["O", 0.1933, 0.7272, 0.7275], ["O", 0.9917, 0.989, 0.601], ["O", 0.98, 0.4851, 0.9657], ["O", 0.6524, 0.9047, 0.658], ["O", 0.8286, 0.1828, 0.9657], ["O", 0.3247, 0.1563, 0.6025], ["Ge", 0.3526, 0.198, 0.6376], ["O", 0.7193, 0.7183, 0.8097], ["Ge", 0.7435, 0.6549, 0.7267], ["O", 0.0014, 0.1833, 0.835], ["O", 0.1664, 0.2187, 0.7093], ["Ge", 0.7731, 0.9287, 0.8894], ["Ge", 0.9383, 0.2809, 0.8551], ["O", 0.0529, 0.3341, 0.885], ["Ge", 0.9856, 0.1161, 0.721], ["O", 0.4898, 0.9866, 0.9661], ["Ge", 0.4702, 0.8005, 0.6662], ["Ge", 0.9287, 0.3897, 0.6699], ["Ge", 0.4188, 0.2952, 0.7877], ["Ge", 0.0531, 0.9083, 0.872], ["O", 0.927, 0.7256, 0.7333], ["O", 0.6871, 0.8318, 0.6017], ["O", 0.1578, 0.9586, 0.8405], ["Ge", 0.7815, 0.8816, 0.6761], ["O", 0.819, 0.6571, 0.9666], ["O", 0.6483, 0.5701, 0.9193], ["O", 0.797, 0.2652, 0.6924], ["O", 0.3583, 0.5021, 0.8997], ["O", 0.197, 0.9388, 0.8947], ["O", 0.2284, 0.4899, 0.7399], ["Ge", 0.693, 0.1717, 0.8978], ["Ge", 0.4659, 0.5173, 0.637], ["O", 0.7056, 0.752, 0.7023], ["O", 0.4739, 0.8469, 0.7009], ["Ge", 0.3812, 0.8348, 0.7307], ["O", 0.4189, 0.6226, 0.657], ["O", 0.4147, 0.308, 0.7516], ["Ge", 0.1738, 0.1793, 0.9523], ["O", 0.3336, 0.6779, 0.9657], ["O", 0.9011, 0.1929, 0.7396], ["O", 0.2513, 0.2631, 0.8004], ["O", 0.4351, 0.563, 0.79], ["O", 0.349, 0.8422, 0.6501], ["Ge", 0.8435, 0.8346, 0.6155], ["O", 0.1523, 0.6866, 0.8441], ["Ge", 0.5397, 0.3089, 0.7278], ["O", 0.5073, 0.1097, 0.9015], ["O", 0.5832, 0.4426, 0.798], ["O", 0.6648, 0.4784, 0.7141], ["Ge", 0.6771, 0.4063, 0.6364]]}, "definitions": "The barrier for holes is the channel's valence edge less the insulator's, and that for electrons is the insulator's conduction edge less the channel's. By our own rule, the glass's valence edge passes over one filled level for every 20 anions, which in oxides usually puts it 0.2 to 0.7 eV under the highest, and with nitrogen can put it further. Its conduction edge passes over up to as many empty levels that are spread over fewer than ten atoms.", "run_times": ["r²SCAN and HSE06 on the channel's crystal (8 atoms): 8 s on 16 vCPUs (Intel Xeon).", "melt, quench and vibrations of the glass with PET-MAD, 6 runs (114 atoms): 1,705 to 5,040 s each on 4 vCPUs (AMD EPYC, Intel Xeon).", "r²SCAN relaxation of the glass in the DFT code, 6 runs (114 atoms): 172 to 354 s each on 16 vCPUs (AMD EPYC, Intel Xeon).", "levels of the glass in the DFT code, once with HSE06 and twice with dielectric-dependent PBE0, 6 runs (114 atoms): 438 to 730 s each on 16 vCPUs (AMD EPYC, Intel Xeon).", "melt and quench of the insulator on the channel with PET-MAD, 10 runs (288 atoms): 1,258 to 2,135 s each on 16 vCPUs (AMD EPYC).", "r²SCAN relaxation of the stack in the DFT code, 10 runs (384 atoms): 231 to 1,020 s each on 16 vCPUs (Intel Xeon)."]}